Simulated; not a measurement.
{"subject": "Diffusion of one Bi adatom at a B step (with a triangular microfacet) of Pd(111)", "series": ["Adatoms at a B step (with a triangular microfacet) of Pd(111), in which the adatom changes", "Bi adatoms at a B step (with a triangular microfacet) of metals' close-packed faces, in which the substrate's metal changes"], "substrate": "The cell has Pd₉₆ and one adatom, in 10.96 × 12.85 Å at 90°, and is 24.9 Å high. It was cut from the fcc crystal (a = 3.875 Å in PBEsol), with close-packed rows along x, and its lowest 48 atoms are held. The slab is the vicinal (3 3 2) face, whose straight steps have no kinks and lie only five or six rows apart. The clean slab was relaxed in each semilocal method, also from one random shake, which found nothing lower by over 0.02 eV. No other reconstruction was tried, whatever the real face does.", "method": {"PBEsol": "Plane-wave PAW in the DFT code, with a cutoff of 420 eV (the middle of a smooth one), 3 × 3 k-points centred on Γ, Gaussian smearing of 0.15 eV extrapolated to zero, and a dipole correction. Sites and saddles were run without spin, unless a test of each found a lower magnetic state. Each site and saddle is converged to 0.03 eV/Å on DFT's own forces, and each saddle's DFT curvature along its path is negative or nearly zero, unless a doubt says otherwise. Forces had an SCF tolerance of 1e-6 eV an atom, which is looser than the default. Each energy had the default, and the program's search for lower electronic states. In a magnetic slab that search keeps the order of the slab's moments.", "r²SCAN+rVV10": "Converged in the same way at its own lattice constant (+0.4%), with a cutoff of 450 eV. Its points began at PBEsol's, and it had no search of its own for other sites or paths.", "RPBE": "Converged in the same way at its own lattice constant (+2.7%), with a cutoff of 420 eV. Its points began at PBEsol's, and it had no search of its own for other sites or paths.", "search": "The learned potential PET-MAD-S v1.6.0 and then PET-OMAD-S v1.0.0, corrected to this case's 30 PBEsol points, proposed the structures. From 19 unlike places it found 7 sites and traced 4 paths between sites, and 3 exchanges with one surface atom, of which DFT followed the lowest if it came within about 0.6 eV of the hops. Every energy here is DFT's, but which sites a saddle joins, and the stability of each point in other directions, rest on that corrected potential.", "left_out": "The energies have no zero-point or thermal part, and no spin–orbit coupling. The cell is neutral, and the surface has no defects but those named."}, "known_errors": ["Against 5 measured barriers along steps, r²SCAN+rVV10's median error is 35% (0.27 eV), and against 10 measured Ehrlich–Schwoebel barriers it is 0.15 eV (120% of their mean size), with 0.68 eV the worst. PBEsol's are 39% and 136%, and RPBE's 30% and 98%. Always guessing the median measured value would err by 18% and 0.05 eV (44%), so both miss our marks. It was noticed afterwards that one measured descent probably counts from a trap at the step's brink. Counted so, r²SCAN+rVV10's median error falls to 0.10 eV (85%), which still misses. Real steps have kinks, at which descent can be easier. On flat faces, mostly of metals, r²SCAN+rVV10's barriers have a median error of 26% against 87 measurements, which misses our mark of 20%.", "Against 26 measured adsorption energies of metal atoms, nearly all on metals, r²SCAN+rVV10's median error is 26% (0.53 eV; always guessing the measured median gives 15%), and it binds too strongly in 21. That misses our mark of 10%.", "A harder search from other starts, begun on another potential, was made for 7 random cases of this sort (1 slower one had not ended, and may do worse). It changed none of 27 barriers by over 0.03 eV, and 1 more had a value in only one of the searches. Rearranged structures are only met by chance, and it met one over 0.1 eV below the usual search's lowest in none of those cases.", "In 4 random cases at steps, one more layer with a finer k-mesh and more vacuum changed barriers by a mean of 0.02 eV (4% of their mean size) and at most 0.05 eV, and adsorption energies by a mean of 0.01 eV (1% or less of their mean size) and at most 0.01 eV. It changed one case's Ehrlich–Schwoebel barriers by more, from +0.09 to -0.06 eV by a hop, and from -0.07 to -0.16 by exchange. Wider terraces weren't tried. "], "meanings": "An adsorption energy is from the clean slab and the free atom, and is negative where the atom binds. The terrace's hop runs along the step, between the first and second rows behind the edge's own. A barrier for descending counts from the lowest site at the brink, or from the terrace's if the brink has none. An Ehrlich–Schwoebel barrier is the descent's saddle less that of the terrace's hop. In an exchange the adatom takes the place of an atom of the edge, and pushes it out to the step's foot. Exchange on the terrace and along the foot isn't covered, though on some (100) faces it is the terrace's easier move.", "doubts": ["Some of these results are doubtful; see the notes after them."], "energies_eV": {"barrier for hopping on the terrace": {"PBEsol": 0.114, "r²SCAN+rVV10": 0.119, "RPBE": 0.102}, "barrier for hopping along the step's foot": {"PBEsol": 0.571, "r²SCAN+rVV10": 0.582, "RPBE": 0.484}, "barrier for descending by a hop": {"r²SCAN+rVV10": 0.891, "RPBE": 0.775}, "barrier for descending by exchange": {"PBEsol": 0.194, "r²SCAN+rVV10": 0.16, "RPBE": 0.146}, "adsorption energy at the step's foot": {"PBEsol": -5.423, "r²SCAN+rVV10": -4.976, "RPBE": -4.145}}, "agreement_between_methods": ["The barrier for hopping along the step's foot spans 0.098 eV among these 3 methods, or 18% of their mean size.", "The adsorption energy at the step's foot spans 1.278 eV among these 3 methods, or 26% of their mean size.", "Of descent by a hop and descent by exchange, descent by exchange is lower in PBEsol, r²SCAN+rVV10 and RPBE.", "They agree on the sign of each energy that more than one of them gives."], "rates_per_second": {"about": "At 25, 100, 250 and 400 °C, for crossing one copy of that saddle from the site that its barrier counts from, by transition-state theory with no tunnelling or recrossing. Every method takes PBEsol's prefactors, which treat the adatom alone, on a held slab, as a quantum harmonic oscillator. The prefactors haven't been checked against measurements, and an error of 0.1 eV in a barrier changes a rate 49-fold at 25 °C and 5.6-fold at 400 °C.", "hopping on the terrace": {"prefactor": "1.5e12, 1.5e12, 1.5e12, 1.5e12 (from vibrations of 1.9, 2.0 and 4.1 THz at the site, and 2.5 and 4.1 THz across the saddle)", "note": "The barrier is under 3 kT from 250 °C in PBEsol, r²SCAN+rVV10 and RPBE. The motion is then no longer by separate hops, and the rate is only a scale.", "PBEsol": "1.8e10, 4.3e10, 1.2e11, 2.1e11", "r²SCAN+rVV10": "1.5e10, 3.7e10, 1.1e11, 1.9e11", "RPBE": "2.8e10, 6.3e10, 1.6e11, 2.6e11", "fastest_over_slowest": "1.9, 1.7, 1.5, 1.3"}, "hopping along the step's foot": {"prefactor": "1.4e12, 1.4e12, 1.4e12, 1.4e12 (from vibrations of 1.8, 2.7 and 3.3 THz at the site, and 3.2 and 3.7 THz across the saddle)", "PBEsol": "3.1e2, 2.7e4, 4.4e6, 7.3e7", "r²SCAN+rVV10": "2.0e2, 1.9e4, 3.4e6, 6.1e7", "RPBE": "9.1e3, 4.0e5, 3.0e7, 3.3e8", "fastest_over_slowest": "45, 21, 8.8, 5.4"}, "descending by a hop": {"prefactor": "1.5e12, 1.5e12, 1.5e12, 1.5e12 (from vibrations of 1.9, 2.0 and 4.0 THz at the site, and 2.7 and 4.0 THz across the saddle)", "PBEsol": "3.1e-3, 2.8e0, 6.3e3, 4.6e5", "r²SCAN+rVV10": "1.3e-3, 1.3e0, 3.8e3, 3.1e5", "RPBE": "1.2e-1, 5.0e1, 5.0e4, 2.3e6", "fastest_over_slowest": "91, 37, 13, 7.4"}, "descending by exchange": {"prefactor": "1.5e12, 1.5e12, 1.5e12, 1.5e12 (assumed to be that for hopping on the terrace, so these rates may be tenfold off or more)", "note": "The barrier is under 3 kT from 400 °C in r²SCAN+rVV10 and RPBE. The motion is then no longer by separate hops, and the rate is only a scale.", "PBEsol": "7.9e8, 3.6e9, 2.0e10, 5.3e10", "r²SCAN+rVV10": "3.0e9, 1.0e10, 4.3e10, 9.5e10", "RPBE": "5.1e9, 1.6e10, 5.9e10, 1.2e11", "fastest_over_slowest": "6.5, 4.4, 2.9, 2.3"}}, "sites_and_saddles_in_PBEsol": {"terrace site": {"nearest_neighbours_A": "2 Pd at 2.60, 1 Pd at 2.61", "distance_beyond_the_edge's_row_A": -3.9, "height_over_the_edge's_row_A": 2.13, "most_displaced_atom_of_the_slab": "Pd, by 0.08 Å", "adatom's_Bader_charge_e": 0.62, "adatom's_Hirshfeld_moment_muB": 0.0, "change_in_the_work_function_eV": -0.41, "atoms_around_the_adatom_A": "Bi 0.00 0.00 0.00; Pd -1.44 -0.41 -2.12; Pd 1.44 -0.41 -2.12; Pd 0.00 1.98 -1.70; Pd 0.00 -2.70 -2.50; Pd -2.75 1.93 -1.73; Pd 2.76 1.93 -1.73"}, "saddle on the terrace": {"energy_over_the_terrace_site_eV": 0.114, "nearest_neighbours_A": "2 Pd at 2.55, 1 Pd at 2.95, 1 Pd at 2.98", "distance_beyond_the_edge's_row_A": -3.44, "height_over_the_edge's_row_A": 2.1, "most_displaced_atom_of_the_slab": "Pd, by 0.17 Å", "adatom's_Bader_charge_e": 0.6, "adatom's_Hirshfeld_moment_muB": 0.0, "change_in_the_work_function_eV": -0.39, "adatom's_rough_share_of_the_motion_along_the_path": 0.94, "atoms_around_the_adatom_A": "Bi 0.00 0.00 0.00; Pd -0.75 -0.92 -2.26; Pd 0.77 1.60 -1.83; Pd -1.99 1.42 -1.64; Pd 2.02 -0.83 -2.03; Pd 0.69 -3.16 -2.58; Pd -0.67 3.82 -1.46; Pd -3.45 -0.85 -2.17; Pd 3.47 1.49 -1.79"}, "site at the brink": {"energy_over_the_terrace_site_eV": 0.051, "nearest_neighbours_A": "2 Pd at 2.60, 1 Pd at 2.62", "distance_beyond_the_edge's_row_A": -1.49, "height_over_the_edge's_row_A": 2.08, "most_displaced_atom_of_the_slab": "Pd, by 0.13 Å", "adatom's_Bader_charge_e": 0.58, "adatom's_Hirshfeld_moment_muB": 0.0, "change_in_the_work_function_eV": -0.38, "atoms_around_the_adatom_A": "Bi 0.00 0.00 0.00; Pd -1.44 -0.47 -2.11; Pd 1.44 -0.47 -2.11; Pd 0.00 1.95 -1.74; Pd 0.00 -2.76 -2.48; Pd 2.75 1.86 -1.77; Pd -2.75 1.86 -1.77"}, "saddle of the descent by a hop": {"energy_over_the_terrace_site_eV": 0.918, "nearest_neighbours_A": "2 Pd at 2.52", "distance_beyond_the_edge's_row_A": 1.03, "height_over_the_edge's_row_A": 1.79, "most_displaced_atom_of_the_slab": "Pd, by 0.12 Å", "adatom's_Bader_charge_e": 0.52, "adatom's_Hirshfeld_moment_muB": 0.0, "change_in_the_work_function_eV": -0.4, "adatom's_rough_share_of_the_motion_along_the_path": 0.96, "atoms_around_the_adatom_A": "Bi 0.00 0.00 0.00; Pd 1.48 -0.68 -1.92; Pd -1.48 -0.68 -1.92; Pd 0.00 -2.97 -2.23; Pd 0.00 0.66 -3.79; Pd 4.14 -0.69 -1.92; Pd -4.14 -0.69 -1.92; Pd 2.75 -3.00 -2.26; Pd -2.75 -3.00 -2.26"}, "saddle of the descent by exchange": {"energy_over_the_terrace_site_eV": 0.245, "nearest_neighbours_A": "1 Pd at 2.56, 2 Pd at 2.62", "distance_beyond_the_edge's_row_A": -0.91, "height_over_the_edge's_row_A": 1.77, "most_displaced_atom_of_the_slab": "Pd, by 0.89 Å", "adatom's_Bader_charge_e": 0.58, "adatom's_Hirshfeld_moment_muB": 0.0, "change_in_the_work_function_eV": -0.29, "adatom's_rough_share_of_the_motion_along_the_path": 0.3, "atoms_around_the_adatom_A": "Bi 0.00 0.00 0.00; Pd -0.01 2.09 -1.47; Pd 1.41 -1.11 -1.90; Pd -1.42 -1.11 -1.90; Pd 2.64 1.23 -1.53; Pd -2.66 1.24 -1.53; Pd -0.01 0.23 -3.86; Pd -0.01 -3.40 -2.30"}, "site at the step's foot": {"nearest_neighbours_A": "1 Pd at 2.69, 2 Pd at 2.71, 2 Pd at 2.74", "distance_beyond_the_edge's_row_A": 2.41, "height_over_the_edge's_row_A": 0.07, "most_displaced_atom_of_the_slab": "Pd, by 0.13 Å", "adatom's_Bader_charge_e": 0.62, "adatom's_Hirshfeld_moment_muB": 0.0, "change_in_the_work_function_eV": -0.18, "atoms_around_the_adatom_A": "Bi 0.00 0.00 0.00; Pd 0.00 -1.06 -2.48; Pd -1.39 1.31 -1.93; Pd 1.39 1.31 -1.93; Pd 1.39 -2.32 -0.43; Pd -1.39 -2.32 -0.43; Pd -2.76 -1.00 -2.37; Pd 2.76 -1.00 -2.37; Pd 0.00 3.62 -1.58"}, "saddle along the step's foot": {"energy_over_the_terrace_site_eV": -0.304, "nearest_neighbours_A": "1 Pd at 2.54, 1 Pd at 2.56, 2 Pd at 2.85", "distance_beyond_the_edge's_row_A": 2.36, "height_over_the_edge's_row_A": 0.07, "most_displaced_atom_of_the_slab": "Pd, by 0.26 Å", "adatom's_Bader_charge_e": 0.65, "adatom's_Hirshfeld_moment_muB": 0.0, "change_in_the_work_function_eV": -0.21, "adatom's_rough_share_of_the_motion_along_the_path": 0.92, "atoms_around_the_adatom_A": "Bi 0.00 0.00 0.00; Pd 0.00 1.47 -2.08; Pd 0.00 -2.53 -0.35; Pd 1.37 -0.97 -2.30; Pd -1.37 -0.97 -2.30; Pd 2.74 1.35 -1.94; Pd -2.75 1.35 -1.94; Pd 2.74 -2.34 -0.42; Pd -2.75 -2.34 -0.42"}}, "clean_surface": {"work_function_eV": {"PBEsol": 5.19, "r²SCAN+rVV10": 5.08, "RPBE": 4.87}, "largest_Hirshfeld_moment_of_an_atom_muB": {"PBEsol": 0.0, "r²SCAN+rVV10": 0.47, "RPBE": 0.37}}, "free_atom": {"moment_muB": {"PBEsol": 3.0, "r²SCAN+rVV10": 3.0, "RPBE": 3.0}}, "notes_on_the_results": {"doubts": ["For the terrace site, saddle on the terrace, site at the brink, saddle of the descent by a hop, saddle of the descent by exchange, site at the step's foot, saddle along the step's foot and clean slab, the program warned in PBEsol that it couldn't rule out a lower magnetic state.", "For the saddle of the descent by a hop, the program warned in r²SCAN+rVV10 that it couldn't confirm the electronic state as the lowest.", "The clean slab is magnetic in r²SCAN+rVV10 (up to 0.47 μB on an atom) and RPBE (up to 0.37 μB on an atom), but not in PBEsol. That magnetism may be an error of the functional, which its values then carry."]}, "run_times": ["r²SCAN+rVV10 relaxation of a bulk metal in the DFT code (1 atoms): 9 s on 8 vCPUs (AMD EPYC).", "r²SCAN+rVV10 relaxation of a clean slab (96 atoms): 2,330 s on 16 vCPUs (Intel Xeon).", "PBEsol relaxation of a bulk metal in the DFT code (1 atoms): 7 s on 8 vCPUs (AMD EPYC).", "PBEsol relaxation of a clean slab, 2 runs (96 atoms): 336 to 835 s each on 16 vCPUs (AMD EPYC, AMD EPYC 9755).", "search for sites and paths on the learned potential PET-MAD-S v1.6.0 (97 atoms): 344 s on 8 vCPUs (Intel Xeon).", "PBEsol single points that steer the search in the DFT code, 5 runs (97 atoms): 9 to 26 s each on one H100.", "search for sites and paths on the learned potential PET-OMAD-S v1.0.0, corrected to the DFT points so far, 4 runs (97 atoms): 105 to 244 s each on 8 vCPUs (AMD EPYC, Intel Xeon).", "PBEsol points that settle a minimum, and its search for lower states, in the DFT code, 4 runs (97 atoms): 48 to 54 s each on one H100.", "PBEsol points that settle a saddle, and its search for lower states, in the DFT code, 4 runs (97 atoms): 55 to 85 s each on one H100.", "PBEsol single point of a clean slab, with the search for lower states, in the DFT code (96 atoms): 1,041 s on 16 vCPUs (AMD EPYC).", "PBEsol states of a free atom in the DFT code (1 atoms): 13 s on 8 vCPUs (AMD EPYC).", "PBEsol single points for the adatom's vibrations in the DFT code, 6 runs (97 atoms): 21 to 30 s each on one H100.", "r²SCAN+rVV10 single point of a clean slab, with the search for lower states, in the DFT code (96 atoms): 1,230 s on 16 vCPUs (AMD EPYC 9755).", "r²SCAN+rVV10 states of a free atom in the DFT code (1 atoms): 44 s on 8 vCPUs (AMD EPYC).", "r²SCAN+rVV10 points that settle a minimum, and its search for lower states, in the DFT code, 3 runs (97 atoms): 36 to 40 s each on one H100.", "r²SCAN+rVV10 points that settle a saddle, and its search for lower states, in the DFT code, 4 runs (97 atoms): 45 to 61 s each on one H100.", "RPBE relaxation of a bulk metal in the DFT code (1 atoms): 12 s on 8 vCPUs (AMD EPYC).", "RPBE relaxation of a clean slab, 2 runs (96 atoms): 258 to 980 s each on 16 vCPUs (AMD EPYC 9755).", "RPBE single point of a clean slab, with the search for lower states, in the DFT code (96 atoms): 571 s on 16 vCPUs (AMD EPYC).", "RPBE states of a free atom in the DFT code (1 atoms): 14 s on 8 vCPUs (AMD EPYC).", "RPBE points that settle a minimum, and its search for lower states, in the DFT code, 3 runs (97 atoms): 29 to 35 s each on one H100.", "RPBE points that settle a saddle, and its search for lower states, in the DFT code, 4 runs (97 atoms): 35 to 52 s each on one H100."]}